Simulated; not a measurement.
{"formula": "La4Rh3", "space_group": "R-3m", "property": "electric field gradients and quadrupole couplings", "method": {"name": "r²SCAN", "program": "dft", "known_error": "In our tests on 74 crystals, 83 quadrupole couplings of various elements lay typically 10% from the measured ones, and within 25% four times in five, though small ones can be far off."}, "notes": ["The gradients are for atoms at rest. Vzz is the tensor's principal value of largest size. A coupling is the size of eQVzz/h, for the isotope's tabulated quadrupole moment Q (Stone, IAEA, INDC(NDS)-0833, 2021). A site's number counts its element's sites in the structure's order."], "caution": "Some of these results are doubtful; see the notes after them.", "values": {"sites": {"La1": {"Vzz_1e21_V_per_m2": -6.5, "asymmetry": 0.0, "Vzz_axis": "along c (towards a neighbouring Rh)", "isotope": "139La", "quadrupole_coupling_size_MHz": 32.4, "highest_NQR_line_MHz": 6.94}, "La2": {"Vzz_1e21_V_per_m2": 5.61, "asymmetry": 0.0, "Vzz_axis": "along c (towards a neighbouring Rh)", "isotope": "139La", "quadrupole_coupling_size_MHz": 27.9, "highest_NQR_line_MHz": 5.99}, "Rh1": {"Vzz_1e21_V_per_m2": -1.03, "asymmetry": 0.0}, "Rh2": {"Vzz_1e21_V_per_m2": -1.26, "asymmetry": 0.0}}}, "structure": {"cell": {"a": 4.997, "c": 25.071}, "sites": [["La", "6c", 0, 0, 0.1249], ["La", "6c", 0, 0, 0.3751], ["Rh", "3a", 0, 0, 0], ["Rh", "6c", 0, 0, 0.2477]], "relaxed_in": "r²SCAN", "starting_structure": "a calculated one from the Alexandria database"}, "ground_state": {"method": "r²SCAN", "program": "dft", "energy_above_hull_meV_per_atom": 82, "magnetic_order": "none"}, "notes_on_the_results": {"notes": ["At Rh1 and Rh2, a coarser mesh of k-points may change the gradient by up to a quarter, or by 0.04 × 10²¹ V/m² where it is small.", "The remaining notes are on the crystal's structure and ground state.", "The crystal lies 82 meV per atom above another structure of this formula, a measured one (COD 1541074) in space group I-43d."]}, "run_times": {"this_property": ["r²SCAN single point with electric field gradients, 2 runs (7 atoms): 14 s (1,323 k-points) and 18 s (2,704 k-points) on 16 vCPUs (Intel Xeon)."]}}